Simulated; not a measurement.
{"formula": "Rb3Sr2NpO6", "space_group": "C2/m", "property": "phonon spectrum", "method": {"name": "harmonic phonons by finite displacements in r²SCAN", "program": "The DFT code for the forces and phonopy 4.13 for the interpolation, with our own scripts for the force constants and sums", "known_error": "Our tests against measurement had no spectrum whose electrons changed their state."}, "notes": ["Wavevectors q are in the reciprocal axes of the conventional cell. After ≡ comes the shortest equivalent one.", "The vibrations are calculated without spin–orbit coupling, which can shift them with such heavy atoms.", "We haven't tested the vibrations of any compound of Np, Pu, Am or Cm against measurement.", "The remaining notes are on the crystal's structure and ground state.", "A partly filled 5f shell has several states in r²SCAN, and a calculation can end in one that is up to 0.1 eV per atom above the lowest, with another gap and another ranking of the magnetic orders.", "The ground state's moments on neptunium are the spins alone, without the orbital moments that spin–orbit coupling brings. The real moments on neptunium, and their order, may be quite different, or they may vanish.", "r²SCAN puts the filled 5f levels of neptunium too high and the empty ones too low, so the real gap may be much wider than r²SCAN's, as it was by 1.5 to 2 eV in our tests of three dioxides.", "With spin–orbit coupling a gap in r²SCAN is usually too narrow, so it needn't be nearer the real one than the gap without.", "r²SCAN can choose the wrong magnetic order, or give one to a crystal that really has none."], "caution": "Some of these results are doubtful; see the notes after them.", "values": {"has_imaginary_modes": null, "highest_frequency_cm-1": null, "mean_frequency_cm-1": null, "zero_point_energy_meV_per_atom": null, "vibrational_entropy_J_per_K_mol_atoms": null, "isochoric_heat_capacity_J_per_K_mol_atoms": null}, "structure": {"cell": {"a": 6.335, "b": 10.9, "c": 6.806, "beta": 107.81}, "sites": [["Rb", "2a", 0, 0, 0], ["Rb", "4g", 0, 0.3309, 0], ["Sr", "4h", 0, 0.1662, 0.5], ["Np", "2d", 0, 0.5, 0.5], ["O", "4i", 0.2697, 0, 0.6839], ["O", "8j", 0.2067, 0.3559, 0.6821]], "relaxed_in": "r²SCAN", "starting_structure": "a calculated one from the Alexandria database"}, "ground_state": {"method": "r²SCAN", "program": "dft", "energy_above_hull_meV_per_atom": 0, "magnetic_order": "ferromagnetic", "kind_of_order_is_decided_in_this_method": false}, "notes_on_the_results": {"notes": ["The spectrum isn't settled, since shifts of the atoms by about 0.003 Å changed the energy or the moments by more than harmonic forces allow.", "So the following numbers, which the forces give all the same, don't count as values. They may be far off, and show neither that the crystal is stable nor that it would distort. They were found by frozen waves at 6 distinct wavevectors, interpolated by phonopy from a superlattice that is at least 12 Å across. The lowest mode is 224i cm⁻¹ at q = (1/2, 1/2, 0).", "At Γ the optical modes are at 54, 70, 80, 83, 96, 99, 100, 102, 114, 125, 145, 151, 153, 171, 177, 240, 248, 250, 263, 268, 284, 286, 288, 298, 300, 324, 341, 353, 367, 376, 394, 396 and 576 cm⁻¹. That is without the field of a longitudinal wave, which raises no mode above the highest. The whole spectrum's top is 590 cm⁻¹.", "On the zone's boundary, where a wave doubles the cell, the lowest mode at each point is 224i cm⁻¹ at q = (1/2, 1/2, 0), 174i cm⁻¹ at q = (1, 0, 0) ≡ (0, 1, 0), 86i cm⁻¹ at q = (1/2, 1/2, 1/2), 41 cm⁻¹ at q = (0, 0, 1/2) and 53 cm⁻¹ at q = (1, 0, 1/2) ≡ (0, 1, 1/2).", "With every imaginary mode, which is 3.4% of all, taken as a real one of the same size, the sums over the zone give a mean frequency of 218 cm⁻¹, a zero-point energy of 40.5 meV per atom, and at 298 K an entropy of 30.9 and a heat capacity of 22.2 J/(K·mol of atoms). The lowest gap in the spectrum runs from 521 to 539 cm⁻¹.", "The remaining notes are on the crystal's structure and ground state.", "The magnetic order is undecided, since the lowest states are too close to rank with confidence."]}, "run_times": {"this_property": ["r²SCAN single point, 99 runs (spin-polarised): from 31 s (12 atoms, 128 k-points) to 20 min (24 atoms, 64 k-points) on 16 vCPUs, summing to 6.0 h.", "PBEsol+U single point, 5 runs (12 atoms, spin-polarised): from 8 s (3×3×3 k-mesh, light settings) to 76 s (180 k-points) on 4 vCPUs (Intel Xeon), summing to 2.5 min.", "PBEsol+U search for the lowest filling of the orbitals, 2 runs (12 atoms, 18 k-points, spin-polarised, light settings): 11 to 93 s each on 4 vCPUs (Intel Xeon).", "PBEsol+U relaxation (12 atoms, 45 k-points, spin-polarised, 7 steps): 48 s on 16 vCPUs (Intel Xeon).", "PBEsol+U single point with band energies, 3 runs (12 atoms, 180 k-points, spin-polarised): from 15 s (bands at 26 k-points) to 27 s (bands at 50 k-points) on 16 vCPUs (Intel Xeon), summing to 69 s.", "PBEsol+U DFPT permittivity and Born charges with their ground state (12 atoms, 80 k-points, spin-polarised): 67 s on 16 vCPUs (AMD EPYC).", "phonopy, phonon spectrum and thermal properties from given force constants (12 atoms): 3 s on 4 vCPUs (AMD EPYC).", "Together these used 97 vCPU-hours."]}}